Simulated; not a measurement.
{"formula": "CaCrO4", "space_group": "I4_1/amd", "property": "phonon spectrum", "method": {"name": "harmonic phonons by finite displacements in r²SCAN", "program": "The DFT code for the forces and phonopy 4.13 for the interpolation, with our own scripts for the force constants and sums", "known_error": "In our tests of r²SCAN on insulators without moments, the highest optical frequency at Γ, without any longitudinal shift, was typically 1.3% from the measured one (91 crystals) and the entropy at 298 K 1.2% (62), with nine in ten within about 6 and 4%, but one soft polar mode was 30% too low."}, "notes": ["The force constants are from frozen waves at 4 distinct wavevectors, on a superlattice that is at least 11 Å across.", "The LO–TO splitting is from Born charges and ε∞ found by perturbation theory with r²SCAN.", "The optical frequencies at Γ are without the shift of the longitudinal modes.", "The sums over the modes are given whether or not the crystal survives to each temperature, and leave out anharmonicity and thermal expansion.", "An instability between the calculated wavevectors could be missed, as could a weak one to a uniform strain.", "The Debye temperature is that of a Debye spectrum with the same mean frequency, and can lie far from the usual one, which rests on the sound waves.", "The dispersion's lines are in the reciprocal axes of the conventional cell, and run from Γ up to the wave that doubles the primitive cell. A point with * is interpolated, which is least sure for the lowest branches, and can make a real mode imaginary. At ζ = 0 the longitudinal modes have their shift for that direction.", "Wavevectors q are in the reciprocal axes of the conventional cell.", "The remaining notes are on the crystal's structure and ground state.", "In a chromate or an alkali metal's vanadate, the gap in r²SCAN can be too wide, as four were by 15 to 23% in our tests."], "structure": {"origin_choice": 2, "cell": {"a": 7.23, "c": 6.254}, "sites": [["Ca", "4a", 0, 0.75, 0.125], ["Cr", "4b", 0, 0.25, 0.375], ["O", "16h", 0, 0.0702, 0.2154]], "relaxed_in": "r²SCAN", "starting_structure": "a measured one from the Crystallography Open Database"}, "values": {"has_imaginary_modes": false, "highest_frequency_cm-1": 1025, "optical_frequencies_at_gamma_cm-1": [59, 115, 115, 153, 154, 154, 154, 181, 181, 235, 237, 237, 238, 248, 248, 316, 356, 356, 357, 389, 397, 397, 426, 448, 479, 904, 904, 916, 930, 936, 938, 944, 944], "highest_longitudinal_frequency_at_gamma_cm-1": 1025, "frequencies_at_zone_boundary_cm-1": {"q = (0, 0, 1)": [53, 53, 113, 113, 140, 140, 143, 143, 155, 155, 166, 166, 239, 239, 243, 243, 244, 244, 330, 330, 356, 356, 386, 386, 405, 405, 475, 475, 898, 898, 932, 932, 955, 955, 971, 971], "q = (1/2, 0, 1/2)": [85, 93, 100, 112, 113, 115, 156, 159, 176, 191, 193, 211, 211, 217, 240, 245, 247, 271, 325, 342, 369, 370, 375, 383, 404, 410, 455, 484, 905, 909, 916, 930, 934, 935, 947, 1017], "q = (1/2, 1/2, 0)": [93, 93, 118, 118, 133, 133, 136, 136, 188, 188, 199, 199, 202, 202, 225, 225, 246, 246, 335, 335, 370, 370, 370, 370, 417, 417, 466, 466, 918, 918, 932, 932, 936, 936, 981, 981]}, "dispersion_cm-1": {"(ζ, 0, 0)": {"ζ = 0": [0, 0, 0, 59, 115, 115, 153, 154, 154, 154, 181, 202, 235, 237, 237, 238, 248, 292, 316, 356, 357, 358, 389, 397, 397, 426, 448, 479, 904, 916, 930, 936, 938, 944, 944, 999], "ζ = 1/2*": [33, 75, 102, 110, 120, 134, 146, 148, 155, 172, 189, 203, 209, 225, 239, 243, 244, 250, 323, 344, 356, 369, 370, 392, 402, 422, 459, 480, 904, 921, 926, 932, 936, 952, 956, 994], "ζ = 1": [53, 53, 113, 113, 140, 140, 143, 143, 155, 155, 166, 166, 239, 239, 243, 243, 244, 244, 330, 330, 356, 356, 386, 386, 405, 405, 475, 475, 898, 898, 932, 932, 955, 955, 971, 971]}, "(ζ, ζ, 0)": {"ζ = 0": [0, 0, 0, 59, 115, 115, 153, 154, 154, 154, 181, 202, 235, 237, 237, 238, 248, 292, 316, 356, 357, 358, 389, 397, 397, 426, 448, 479, 904, 916, 930, 936, 938, 944, 944, 999], "ζ = 1/4*": [53, 64, 83, 84, 119, 130, 140, 148, 168, 174, 182, 200, 222, 226, 227, 239, 247, 273, 321, 350, 358, 359, 386, 388, 400, 426, 454, 476, 906, 924, 930, 930, 936, 943, 957, 996], "ζ = 1/2": [93, 93, 118, 118, 133, 133, 136, 136, 188, 188, 199, 199, 202, 202, 225, 225, 246, 246, 335, 335, 370, 370, 370, 370, 417, 417, 466, 466, 918, 918, 932, 932, 936, 936, 981, 981]}, "(0, 0, ζ)": {"ζ = 0": [0, 0, 0, 59, 115, 115, 153, 154, 154, 154, 181, 181, 237, 237, 238, 248, 248, 316, 353, 356, 356, 357, 389, 397, 397, 426, 449, 479, 904, 904, 916, 930, 938, 944, 944, 1025], "ζ = 1/2*": [78, 78, 84, 97, 97, 114, 114, 156, 162, 170, 214, 214, 232, 239, 239, 250, 250, 286, 321, 346, 365, 365, 378, 378, 394, 412, 451, 490, 910, 913, 913, 933, 933, 934, 935, 1019], "ζ = 1": [53, 53, 113, 113, 140, 140, 143, 143, 155, 155, 166, 166, 239, 239, 243, 243, 244, 244, 330, 330, 356, 356, 386, 386, 405, 405, 475, 475, 898, 898, 932, 932, 955, 955, 971, 971]}}, "density_of_states": {"bin_width_cm-1": 100, "percent_of_modes": [6, 24, 19, 18, 10, 0, 0, 0, 0, 20, 2]}, "mean_frequency_cm-1": 403, "mean_frequency_by_element_cm-1": {"Ca": 209, "Cr": 456, "O": 438}, "debye_temperature_of_the_mean_frequency_K": 773, "widest_gap_cm-1": 408, "branch_groups": [{"branches": 26, "range_cm-1": [0, 427], "kinetic_energy_percent": {"O": 63, "Ca": 23, "Cr": 14}}, {"branches": 2, "range_cm-1": [448, 490], "kinetic_energy_percent": {"O": 77, "Cr": 22}}, {"branches": 8, "range_cm-1": [898, 1025], "kinetic_energy_percent": {"O": 75, "Cr": 24}}], "zero_point_energy_meV_per_atom": 74.9, "vibrational_free_energy_meV_per_atom": {"50 K": 75, "100 K": 73, "200 K": 63, "298 K": 46, "600 K": -41, "1000 K": -210}, "vibrational_entropy_J_per_K_mol_atoms": {"50 K": 1.3, "100 K": 5.2, "200 K": 13.4, "298 K": 20.0, "600 K": 34.4, "1000 K": 46.3}, "isochoric_heat_capacity_J_per_K_mol_atoms": {"50 K": 3.2, "100 K": 8.6, "200 K": 14.9, "298 K": 18.2, "600 K": 22.4, "1000 K": 23.9}, "isochoric_specific_heat_at_298_K_J_per_g_K": 0.698, "mean_on_site_force_constant_N_per_m": {"Ca": 115, "Cr": 1022, "O": 271}, "rms_displacement_along_one_axis_at_298_K_Å": {"Ca": 0.091, "Cr": 0.083, "O": 0.117}, "rms_displacement_along_one_axis_at_0_K_Å": {"Ca": 0.048, "Cr": 0.04, "O": 0.065}, "rms_displacement_by_axis_at_298_K_Å": {"Ca": {"c": 0.08, "perpendicular to c": 0.096}, "Cr": {"c": 0.07, "perpendicular to c": 0.089}, "O": {"c": 0.1, "perpendicular to c": 0.124}}}, "measured": ["Measured: standard entropy 133.9 J/(mol K) (298 K).", "Measured: standard entropy 134 J/(mol K) (tetragonal)."], "ground_state": {"method": "r²SCAN", "program": "dft", "energy_above_hull_meV_per_atom": 0, "magnetic_order": "none"}, "notes_on_the_results": {"notes": ["The zone's boundary is listed only where a wave doubles the cell. The softest mode there has 40% of its kinetic energy on O, 34% on Cr and 26% on Ca, and moves the atoms mostly perpendicular to c."]}, "run_times": {"this_property": ["r²SCAN single point, 9 runs (12 atoms, 128 k-points): 10 to 23 s each on 4 vCPUs (AMD EPYC), summing to 2.8 min.", "r²SCAN single point, 19 runs (24 atoms, 64 k-points): 12 to 21 s each on 16 vCPUs (AMD EPYC), summing to 5.1 min.", "r²SCAN DFPT permittivity and Born charges with their ground state (12 atoms, 5×5×5 k-mesh, further k-points of its own for the field's response): 8 s on 16 vCPUs (AMD EPYC).", "phonopy, phonon spectrum and thermal properties from given force constants (12 atoms): 4 s on 4 vCPUs (AMD EPYC).", "phonopy, phonon density of states from given force constants (12 atoms): 4 s on 4 vCPUs (AMD EPYC).", "phonopy, phonon dispersion from given force constants (12 atoms): 2 s on 4 vCPUs (AMD EPYC).", "Together these used 95 vCPU-minutes."]}}